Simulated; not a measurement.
{"formula": "LaMoO4", "space_group": "Cmcm", "property": "a calculation that gave no result", "of": {"calculation": "magnetocrystalline anisotropy", "settings": {"functional": "r2SCAN", "self-consistent": false}}, "method": {"name": "magnetocrystalline anisotropy, for the crystal as relaxed in r²SCAN+U (U = 2.7 eV on Mo)", "program": "dft"}, "notes": ["The remaining notes are on the crystal's structure and ground state.", "The gap in r²SCAN+U may be too narrow, but a U on Mo or W can also open a gap in a crystal that is really a metal.", "r²SCAN+U can choose the wrong magnetic order, or give one to a crystal that really has none.", "A U can give moments to a compound with one d electron that really has none, as it does the metal SrVO₃, and VO₂, whose ions really pair."], "caution": "The crystal's structure or ground state is in some doubt; see the notes after the results.", "structure": {"cell": {"a": 3.953, "b": 10.797, "c": 8.573}, "sites": [["La", "4a", 0, 0, 0], ["Mo", "4c", 0, 0.2988, 0.25], ["O", "4c", 0, 0.134, 0.25], ["O", "4c", 0, 0.8479, 0.25], ["O", "8f", 0, 0.3808, 0.0564]], "relaxed_in": "r²SCAN+U (U = 2.7 eV on Mo)", "starting_structure": "a calculated one from the Alexandria database"}, "ground_state": {"method": "r²SCAN+U", "program": "dft", "energy_above_hull_meV_per_atom": 54, "magnetic_order": "antiferromagnetic"}, "notes_on_the_results": {"notes": ["The anisotropy is not settled, since second variation couldn't be solved, and self-consistent runs alone aren't made for an order of so low a symmetry. The finest k-mesh has 48 points, with a smearing of 0.05 eV.", "The remaining notes are on the crystal's structure and ground state.", "The crystal's relaxation began in space group P2_1/c with 24 atoms in the primitive cell, and ended within 0.03 Å of the higher symmetry of space group Cmcm.", "Another structure of this formula, one from Alexandria in space group C2/c, lies 44 meV per atom below the crystal."]}, "run_times": {"this_calculation": ["r²SCAN single point with force-theorem magnetic anisotropy, stopped by an error (24 atoms, 36 k-points, spin-polarised): 62 s on 16 vCPUs (AMD EPYC).", "r²SCAN single point, 2 runs (24 atoms, spin-polarised): 36 s (36 k-points) and 36 s (48 k-points) on 16 vCPUs (AMD EPYC).", "pymatgen, Ewald sums of magnetic dipoles: 1 s on 4 vCPUs (AMD EPYC).", "Together these used 36 vCPU-minutes."]}}